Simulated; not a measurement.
{"formula": "RbK2AlF6", "space_group": "P2_1/c", "property": "electric field gradients and quadrupole couplings", "method": {"name": "r²SCAN", "program": "dft", "known_error": "In our tests on 74 crystals, 83 quadrupole couplings of various elements lay typically 10% from the measured ones, and within 25% four times in five, though small ones can be far off."}, "notes": ["The gradients are for atoms at rest. Vzz is the tensor's principal value of largest size. A coupling is the size of eQVzz/h, for the isotope's tabulated quadrupole moment Q (Stone, IAEA, INDC(NDS)-0833, 2021). A site's number counts its element's sites in the structure's order.", "The remaining notes are on the crystal's structure and ground state.", "The gap of a halide in r²SCAN is typically 25 to 35% too narrow, by our tests."], "caution": "Some of these results are doubtful; see the notes after them.", "values": {"sites": {"Rb": {"Vzz_1e21_V_per_m2": -2.91, "asymmetry": 0.72, "isotope": "87Rb", "quadrupole_coupling_size_MHz": 9.39, "highest_NQR_line_MHz": 5.08}, "K": {"Vzz_1e21_V_per_m2": -1.41, "asymmetry": 0.8, "isotope": "39K", "quadrupole_coupling_size_MHz": 2.06, "highest_NQR_line_MHz": 1.13}, "Al": {"Vzz_1e21_V_per_m2": 0.23, "asymmetry": 0.12, "Vzz_axis": "towards a neighbouring F", "isotope": "27Al", "quadrupole_coupling_size_MHz": 0.821, "highest_NQR_line_MHz": 0.246}, "F1": {"Vzz_1e21_V_per_m2": 5.58, "asymmetry": 0.15}, "F2": {"Vzz_1e21_V_per_m2": 5.91, "asymmetry": 0.16}, "F3": {"Vzz_1e21_V_per_m2": 5.91, "asymmetry": 0.04}}}, "structure": {"cell": {"a": 6.027, "b": 6.322, "c": 10.46, "beta": 124.88}, "sites": [["Rb", "2a", 0, 0, 0], ["K", "4e", 0.2298, 0.0496, 0.7457], ["Al", "2d", 0.5, 0, 0.5], ["F", "4e", 0.2164, 0.1582, 0.4615], ["F", "4e", 0.2834, 0.7352, 0.929], ["F", "4e", 0.4057, 0.0555, 0.3045]], "relaxed_in": "r²SCAN", "starting_structure": "a calculated one from the Alexandria database"}, "ground_state": {"method": "r²SCAN", "program": "dft", "energy_above_hull_meV_per_atom": 32, "magnetic_order": "none"}, "notes_on_the_results": {"notes": ["Among the atoms of Al, Vzz lies along 2 different directions.", "By Löwdin's projections, Al's p orbital along the axis of Vzz holds 0.38 electrons, and the two across it 0.39 each on average. These counts move charge from anions to cations, so they compare only between sites with like neighbours, and to about 0.03 electron. In our tests an imbalance of under 0.2 electron followed the gradient poorly.", "Where the asymmetry is near 1, Vzz's sign and axis say little."]}, "run_times": {"this_property": ["r²SCAN single point with electric field gradients (20 atoms, 120 k-points): 6 s on 16 vCPUs (Intel Xeon).", "r²SCAN single point (20 atoms, 120 k-points): 10 s on 16 vCPUs (Intel Xeon).", "Together these used 4.3 vCPU-minutes."]}}